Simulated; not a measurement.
{"formula": "TlAlSiO4", "space_group": "Pnma", "property": "point defect", "of": {"defect": "P on Si's site"}, "method": {"name": "r²SCAN supercell at one k-point, searched from several starting structures in PBEsol, corrected for its size, and set against HSE06's band edges", "program": "VASP 6.6.1, with our DFT code for the band edges and the permittivity, and pydefect 0.10.1 for the correction"}, "notes": ["Charges from +1 to −1 were calculated, in a supercell of 56 atoms whose images lie 9.8 Å apart. There, at one mean-value k-point, away from Γ, VASP relaxed twelve defect structures with PBEsol, and then, with r²SCAN, the best at each charge that the defect held. A relaxation stops, often at its first step in the second functional, once it is predicted to gain under 4 meV more in the first or 8 meV in the second, and that gain is counted. One that runs out of steps may have up to 50 meV left. The size correction (after Kumagai and Oba) uses a static permittivity of 10 to 23 by axis.", "Only the nearest neighbours are listed, so longer bonds may be left out. In such a compound of Tl, HSE06's gap may be too wide as well as too narrow, and the levels' depths err with it. The edges' error also passes into the formation energies of charged states, and of those with a shallow or localised carrier.", "The remaining notes are on the crystal's structure and ground state.", "The gap in r²SCAN is typically 20 to 30% too narrow, by our tests.", "With spin–orbit coupling a gap in r²SCAN is usually too narrow, so it needn't be nearer the real one than the gap without."], "caution": "Some of these results are doubtful; see the notes after them.", "structure": {"cell": {"a": 8.198, "b": 5.408, "c": 9.51}, "sites": [["Tl", "4c", 0.009, 0.25, 0.1834], ["Al", "4c", 0.3079, 0.25, 0.9124], ["Si", "4c", 0.2087, 0.25, 0.5731], ["O", "4c", 0.0148, 0.25, 0.562], ["O", "4c", 0.269, 0.25, 0.734], ["O", "8d", 0.2146, 0.5075, 0.9932]], "relaxed_in": "r²SCAN", "starting_structure": "a measured one from the Crystallography Open Database"}, "values": {"host_band_gap_eV": 4.82, "stable_charges": [1, 0], "transition_levels": [{"charges": "+1/0", "above_valence_band_eV": 4.78, "below_conduction_band_eV": 0.04, "kind": "shallow donor"}], "formation_energy_with_fermi_level_at_valence_band_top_eV": {"+1": -3.4, "0": 1.38, "-1": 6.45}, "formation_energy_with_fermi_level_in_mid_gap_eV": -0.99, "growth_for_these_energies": {"favours_the_defect": "most", "chemical_potentials_from_elements_at_0_K_eV": {"P": -1.13, "Si": -2.9}, "in_equilibrium_with": ["elemental Tl", "solid Al₂O₃ from the Materials Project", "solid TlAlSi₃O₈ from the Materials Project", "solid Tl₃Al₂(PO₄)₃ from the Materials Project"]}}, "ground_state": {"method": "r²SCAN", "program": "our DFT code", "energy_above_hull_meV_per_atom": 0, "magnetic_order": "none"}, "notes_on_the_results": {"notes": ["Aligned by the mean electrostatic potential, HSE06's valence-band top lies 0.66 eV below r²SCAN's, and its conduction-band bottom 0.21 eV above r²SCAN's, whose gap is 3.95 eV with the supercell's settings. These values leave out spin–orbit coupling, which narrows the ground state's gap by 0.22 eV. Unless it is said below, a deep level stays put while those edges move, so its depth changes by that edge's shift.", "The level (+1/0) is shallow: no deeper state of its electron was found by a search that began in PBEsol, and a hydrogen-like model with a calculated band mass of 0.52 free-electron masses binds it by roughly 0.04 eV. No negative state was found to be stable in the gap (though the crossing (+1/−1) lies only 0.10 eV inside the conduction band).", "At a charge of +1, it has 4 O at 1.51 to 1.54 Å, where Si had 4 O at 1.59 to 1.64 Å.", "At a charge of −1 it or the atoms near it can rearrange, but the best such structure that was found misses being stable by 0.25 eV where it comes nearest: it has 3 O at 1.57 to 1.61 Å, where Si had 4 O at 1.59 to 1.64 Å (of which 1 O is now 3.33 Å away), and lies 1.1 Å off the site.", "At a charge of −1 at least one starting structure didn't settle, or rearranged the whole cell, and is left out.", "O₂ is taken as no richer than at 1000 K and 1 bar, and all else is at 0 K. With the Fermi level less than 3.40 eV above the valence-band top its energy is below zero, so it would form until it had pushed the Fermi level back.", "The remaining notes are on the crystal's structure and ground state.", "The crystal's relaxation began in space group P2_1/c with 28 atoms in the primitive cell, and ended within 0.03 Å of the higher symmetry of space group Pnma.", "Learned potentials relaxed some other structures of this formula and put them higher, and DFT didn't calculate them, so one may still be lower."], "on_the_method": {"known_error": "Twenty donors' levels were 0.15 eV from measured ones on average, but the seven deeper than 0.1 eV were 0.4 off and the worst 1.4; formation energies were 0.5 eV off for Schottky and Frenkel pairs, nearly all in halides, and a like calculation of neutral oxygen vacancies was 0.8 eV off."}}, "run_times": {"this_property": ["Our DFT code, r²SCAN single point (28 atoms, 24 k-points): 19 s on 4 vCPUs (Intel Xeon).", "Our DFT code, r²SCAN single point (28 atoms, 90 k-points): 19 s on 16 vCPUs (Intel Xeon).", "Our DFT code, HSE06 single point (28 atoms, 18 k-points): 2.0 min on 16 vCPUs (Intel Xeon).", "Our DFT code, r²SCAN single point with band energies (28 atoms, 54 k-points, bands at 4 k-points): 13 s on 16 vCPUs (Intel Xeon).", "Our DFT code, r²SCAN DFPT Γ-point phonons, permittivity and Born charges with their ground state (28 atoms, 24 k-points, further k-points of its own for the field's response): 62 s on 16 vCPUs (AMD EPYC).", "pydefect, finite-size charge corrections, 11 runs: 2 to 3 s each on 4 vCPUs, summing to 25 s.", "Its runs, timed or not, include those on the perfect crystal, and any on an element, but not those behind its hull of competing phases."]}}